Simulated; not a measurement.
{"formula": "Cs2AgAlSb2", "space_group": "Ibam", "property": "electric field gradients and quadrupole couplings", "method": {"name": "r²SCAN+rVV10", "program": "dft", "known_error": "In our tests on 74 crystals, 83 quadrupole couplings of various elements lay typically 10% from the measured ones, and within 25% four times in five, though small ones can be far off."}, "notes": ["The gradients are for atoms at rest. Vzz is the tensor's principal value of largest size. A coupling is the size of eQVzz/h, for the isotope's tabulated quadrupole moment Q (Stone, IAEA, INDC(NDS)-0833, 2021).", "Spin–orbit coupling is left out, which can move the gradients at and beside Sb. In our tests it moved some heavy elements' by next to nothing, and Bi's in Bi₂Se₃ by over half.", "The remaining notes are on the crystal's structure and ground state.", "With spin–orbit coupling a gap in r²SCAN+rVV10 is usually too narrow, so it needn't be nearer the real one than the gap without."], "caution": "Some of these results are doubtful; see the notes after them.", "structure": {"cell": {"a": 6.83, "b": 17.5, "c": 6.738}, "sites": [["Cs", "8j", 0.2234, 0.1747, 0], ["Ag", "4a", 0, 0, 0.25], ["Al", "4b", 0.5, 0, 0.25], ["Sb", "8j", 0.2227, 0.4124, 0]], "relaxed_in": "r²SCAN+rVV10", "starting_structure": "a calculated one from the Alexandria database"}, "values": {"sites": {"Cs": {"Vzz_1e21_V_per_m2": 1.25, "asymmetry": 0.95, "isotope": "133Cs", "quadrupole_coupling_size_MHz": 0.104, "highest_NQR_line_MHz": 0.02}, "Ag": {"Vzz_1e21_V_per_m2": 3.24, "asymmetry": 0.0}, "Al": {"Vzz_1e21_V_per_m2": -0.57, "asymmetry": 0.47, "isotope": "27Al", "quadrupole_coupling_size_MHz": 2.01, "highest_NQR_line_MHz": 0.58}, "Sb": {"Vzz_1e21_V_per_m2": -4.09, "asymmetry": 0.94, "Vzz_axis": "at 66° to its shortest bond (to Al)", "isotope": "121Sb", "quadrupole_coupling_size_MHz": 53.7, "highest_NQR_line_MHz": 14.3}}}, "ground_state": {"method": "r²SCAN+rVV10", "program": "dft", "energy_above_hull_meV_per_atom": 22, "magnetic_order": "none"}, "notes_on_the_results": {"notes": ["By Löwdin's projections, Sb's p orbital along the axis of Vzz holds 1.35 electrons, and the two across it 1.23 each on average. These counts move charge from anions to cations, so they compare only between sites with like neighbours, and to about 0.03 electron. In our tests an imbalance of under 0.2 electron followed the gradient poorly.", "Where the asymmetry is near 1, Vzz's sign and axis say little.", "The remaining notes are on the crystal's structure and ground state.", "In r²SCAN+rVV10, a gap as narrow as this crystal's is often half the real one, or less."]}, "run_times": {"this_property": ["r²SCAN+rVV10 single point with electric field gradients (12 atoms, 120 k-points): 24 s on 4 vCPUs (Intel Xeon).", "r²SCAN+rVV10 single point (12 atoms, 120 k-points): 31 s on 4 vCPUs (Intel Xeon).", "Together these used 3.7 vCPU-minutes."]}}